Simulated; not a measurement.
{"formula": "La4Ni3Ag", "space_group": "Pmm2", "property": "electric field gradients and quadrupole couplings", "method": {"name": "r²SCAN", "program": "our DFT code", "known_error": "In our tests on 74 crystals, 83 quadrupole couplings of various elements lay typically 10% from the measured ones, and within 25% four times in five, though small ones can be far off."}, "notes": ["The gradients are for atoms at rest. Vzz is the tensor's principal value of largest size. A coupling is the size of eQVzz/h, for the isotope's tabulated quadrupole moment Q (Stone, IAEA, INDC(NDS)-0833, 2021). A site's number counts its element's sites in the structure's order."], "caution": "Some of these results are doubtful; see the notes after them.", "structure": {"cell": {"a": 3.974, "b": 4.707, "c": 10.362}, "sites": [["La", "1a", 0, 0, 0], ["La", "1b", 0, 0.5, 0.2958], ["La", "1c", 0.5, 0, 0.4902], ["La", "1d", 0.5, 0.5, 0.7503], ["Ni", "1a", 0, 0, 0.692], ["Ni", "1b", 0, 0.5, 0.5586], ["Ni", "1c", 0.5, 0, 0.2141], ["Ag", "1d", 0.5, 0.5, 0.0653]], "relaxed_in": "r²SCAN", "starting_structure": "a calculated one from the Alexandria database"}, "values": {"sites": {"La1": {"Vzz_1e21_V_per_m2": -4.68, "asymmetry": 0.43, "Vzz_axis": "along b", "isotope": "139La", "quadrupole_coupling_size_MHz": 23.3, "highest_NQR_line_MHz": 4.9}, "La2": {"Vzz_1e21_V_per_m2": 6.82, "asymmetry": 0.33, "Vzz_axis": "along c (towards a neighbouring Ni)", "isotope": "139La", "quadrupole_coupling_size_MHz": 33.9, "highest_NQR_line_MHz": 7.2}, "La3": {"Vzz_1e21_V_per_m2": 8.58, "asymmetry": 0.12, "Vzz_axis": "along c (towards a neighbouring Ni)", "isotope": "139La", "quadrupole_coupling_size_MHz": 42.7, "highest_NQR_line_MHz": 9.14}, "La4": {"Vzz_1e21_V_per_m2": -4.37, "asymmetry": 0.85, "Vzz_axis": "along b", "isotope": "139La", "quadrupole_coupling_size_MHz": 21.8, "highest_NQR_line_MHz": 4.3}, "Ni1": {"Vzz_1e21_V_per_m2": -3.72, "asymmetry": 0.7, "isotope": "61Ni", "quadrupole_coupling_size_MHz": 14.6, "highest_NQR_line_MHz": 7.86}, "Ni2": {"Vzz_1e21_V_per_m2": -6.54, "asymmetry": 0.9, "isotope": "61Ni", "quadrupole_coupling_size_MHz": 25.6, "highest_NQR_line_MHz": 14.4}, "Ni3": {"Vzz_1e21_V_per_m2": -4.51, "asymmetry": 0.93, "isotope": "61Ni", "quadrupole_coupling_size_MHz": 17.7, "highest_NQR_line_MHz": 10.0}, "Ag": {"Vzz_1e21_V_per_m2": 9.17, "asymmetry": 0.75}}}, "ground_state": {"method": "r²SCAN", "program": "our DFT code", "energy_above_hull_meV_per_atom": 31, "magnetic_order": "none"}, "notes_on_the_results": {"notes": ["The gradient at Ni1, Ni2 and Ni3 is less sure than the known error says. In our repeats of gradients over 0.3 × 10²¹ V/m² that passed our other checks, our DFT code's and VASP's sizes differed by over a quarter at 17 of 48 sites of Ni and 12 of 44 of Ir, against 4% of all others.", "At Ni1, Ni2, Ni3 and Ag, a coarser mesh of k-points may change the gradient by up to a quarter, or by 0.04 × 10²¹ V/m² where it is small.", "Where the asymmetry is near 1, Vzz's sign and axis say little."]}, "run_times": {"this_property": ["Our DFT code, r²SCAN single point with electric field gradients, 2 runs (8 atoms): 38 s (990 k-points) and 62 s (2,028 k-points) on 16 vCPUs (AMD EPYC)."]}}